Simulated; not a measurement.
{"formula": "BaAg2CuF6", "space_group": "P2_1/c", "property": "relaxed structure and formation energy", "method": {"name": "r²SCAN+U (U = 3 eV on Cu)", "program": "dft", "known_error": "On oxides, oxysalts and halides of mono- and divalent Cu in our tests, each left out of the fit of its elements' energies, it missed measured formation enthalpies by 0.02 eV per atom on average. Its competing phases and elements may have used any of our builds. Put on one zero, their energies agreed within 0.13 meV per atom in nine of ten, but about one magnetic run in fifty ended in another state."}, "notes": ["The hull is built from a list of measured and predicted phases of these elements, in the same method. Most of those were relaxed by a learned potential and then loosely by DFT, which in a few left the potential's cell as it was.", "The energies of the metals with a U, and of O₂, F₂ and Cl₂, each have a shift that is fitted to measured formation enthalpies.", "A label such as F1 counts that element's sites, in the structure's order.", "The formation energy is relative to fcc Ag, bcc Ba, Cu's fitted energy and F₂'s fitted energy.", "Our list of phases has no other structure of this formula, so none was compared.", "In our tests on five chlorides and bromides, the gap in r²SCAN with a U was up to 1.5 eV too narrow. We have tested no fluoride, whose gap may be several eV too narrow.", "r²SCAN+U can choose the wrong magnetic order, or give one to a crystal that really has none.", "Where Cu is beyond divalent, the gap and the moments can be false: r²SCAN with a U gave both to LaCuO₃, whose films are paramagnetic metals (Wang et al., arXiv:2504.07369, 2025)."], "caution": "Some of these results are doubtful; see the notes after them.", "values": {"formation_energy_eV_per_atom": -2.232, "energy_above_hull_meV_per_atom": 79, "band_gap_eV": 2.01, "gap_is_direct": false, "least_direct_gap_eV": 2.1, "density_g_per_cm3": 5.67, "volume_Å3_per_atom": 15.55, "magnetic_order": "ferromagnetic", "kind_of_order_is_decided_in_this_method": false, "net_moment_μB_per_formula_unit": 1.0, "dimensions_of_bonding": 3, "is_polar": false, "nearest_neighbours_Å": {"Cu–F": 1.9, "Ag–F": 2.35, "Ba–F": 2.56}, "neighbours": {"Ag": "6 F at 2.35 to 2.61 Å [distorted AgF₆ trigonal prism]", "Ba": "6 F (2 at 2.56, 2 at 2.61 and 2 at 2.65 Å) [BaF₆ octahedron, angles 79 to 101°; 2 more F at 3.52 Å]", "Cu": "6 F (2 at 1.90, 2 at 1.94 and 2 at 2.37 Å) [CuF₆ octahedron, uneven bonds, angles 83 to 97°]", "F1": "2 Ag at 2.35 and 2.39 Å, 1 Cu at 2.37 Å and 1 Ba at 2.61 Å", "F2": "1 Cu at 1.90 Å, 2 Ag at 2.42 and 2.61 Å and 1 Ba at 2.56 Å", "F3": "1 Cu at 1.94 Å, 2 Ag at 2.39 and 2.61 Å and 1 Ba at 2.65 Å"}, "shortest_distances_of_other_pairs_Å": {"Ag–Cu": 3.39, "Ag–Ba": 3.55}, "lowest_mixture_of_other_formulas": [{"formula": "Ba2CuF6", "space_group": "Cmce", "share_of_atoms": 0.45, "formation_energy_eV_per_atom": -3.458, "structure_is_from": "the Materials Project"}, {"formula": "Ag2CuF4", "space_group": "P2_1/c", "share_of_atoms": 0.35, "formation_energy_eV_per_atom": -1.491, "structure_is_from": "our own calculations"}, {"formula": "AgF", "space_group": "P6_3/mmc", "share_of_atoms": 0.2, "formation_energy_eV_per_atom": -1.169, "structure_is_from": "our own calculations"}], "energy_above_that_mixture_meV_per_atom": 79}, "structure": {"cell": {"a": 5.97, "b": 5.945, "c": 10.017, "beta": 118.96}, "sites": [["Ag", "4e", 0.2853, 0.0502, 0.7622], ["Ba", "2a", 0, 0, 0], ["Cu", "2d", 0.5, 0, 0.5], ["F", "4e", 0.1147, 0.1026, 0.2797], ["F", "4e", 0.3293, 0.6826, 0.0785], ["F", "4e", 0.4235, 0.2377, 0.0859]], "relaxed_in": "r²SCAN+U (U = 3 eV on Cu)", "before_relaxation": {"source": "a calculated one from the Alexandria database", "space_group": "P2_1/c", "cell": {"a": 6.078, "b": 6.012, "c": 10.328, "beta": 117.97}, "sites": [["Ag", "4e", 0.2851, 0.0403, 0.7615], ["Ba", "2a", 0, 0, 0], ["Cu", "2d", 0.5, 0, 0.5], ["F", "4e", 0.0993, 0.12, 0.2672], ["F", "4e", 0.3342, 0.6856, 0.0792], ["F", "4e", 0.4187, 0.2415, 0.0833]]}}, "notes_on_the_results": {"notes": ["DFT reaches this structure both by itself and after a learned potential has taken the relaxation's first steps. No distortion of lower symmetry was looked for, except any that an order of spins or orbitals brings, so the crystal may be unstable against one.", "The lowest orders that were compared lie within 1 meV per magnetic atom of each other, so in this method the crystal would order only below about 10 K, if at all, unless other pairs of spins couple more strongly.", "Through its 6 F, Ag shares edges with 2 Ag, 2 Ba and 2 Cu, and corners with 2 Ag (Ag–F–Ag 139°), 2 Ba and 2 Cu. Through its 6 F, Ba shares edges with 4 Ag, and corners with 4 Ag and 6 Cu. Through its 6 F, Cu shares edges with 4 Ag, and corners with 4 Ag and 6 Ba.", "The AgF in the mixture lies 20 meV per atom below a measured form, which is in space group Fm-3m (COD 9008598).", "The magnetic order is undecided, since the lowest states are too close to rank with confidence.", "Occupations of the d shells' natural orbitals, out of 1 for each spin, with U = 3 eV on Cu: Cu, majority 1.00 × 2, 0.99 × 3 and minority 1.00 × 2, 0.99 × 2, 0.21.", "The electrons with a U may settle in several states, and this is the lowest that a search found in this cell.", "The band gap runs from the top of the valence bands at the zone-boundary point k = (0.5, 0, 0) in the majority spin to the bottom of the conduction bands at the zone-boundary point k = (0.5, 0.5, −0.5) in the other. The least direct gap within one spin lies at Γ. Here k is in the reciprocal axes of the conventional cell."]}, "run_times": {"relaxation_and_ground_state": ["The learned potential PET-MAD, first guess at the structure, which DFT may not use (20 atoms): 14 s on 4 vCPUs (AMD EPYC).", "r²SCAN+U single point, 12 runs (20 atoms): from 14 s (36 k-points, light settings) to 31 s (36 k-points, spin-polarised) on 4 vCPUs (AMD EPYC), summing to 5.1 min.", "r²SCAN+U single point, 9 runs (spin-polarised): from 13 s (20 atoms, 36 k-points, light settings) to 50 s (40 atoms, 18 k-points, light settings) on 16 vCPUs (AMD EPYC), summing to 4.8 min.", "r²SCAN+U search for the lowest filling of the orbitals, 3 runs (20 atoms, spin-polarised, light settings): from 19 s to 1.8 min (both of those: 12 k-points) on 4 vCPUs (AMD EPYC), summing to 3.6 min.", "r²SCAN+U relaxation, 3 runs (20 atoms, spin-polarised): from 17 s (36 k-points, 2 steps) to 46 s (36 k-points, 12 steps) on 16 vCPUs (AMD EPYC), summing to 80 s.", "r²SCAN+U single point with band energies, 2 runs (20 atoms, 140 k-points, spin-polarised): 44 s (bands at 51 k-points) and 46 s (bands at 77 k-points) on 16 vCPUs (AMD EPYC).", "Together these used 2.6 vCPU-hours."]}}